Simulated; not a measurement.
{"series": "interstitial H beside site 125 in a stack of Si₀.₇₅Ge₀.₂₅ on Si(001), and in stacks of the same bonding, by the lattice in the plane", "what_changes": "the lattice in the plane", "about": "These values are gathered from the members' own records, and the series may have further members that aren't given here. A pair of members is compared in the methods that have both. The methods disagree on it if two put it in opposite orders, each by more than any stated margin, and it's otherwise too close to tell if one is within that margin. Signs are counted likewise. A percentage is null where the mean size is within the margin. Agreement between methods doesn't show that they're right.", "quantities": [{"quantity": "the formation energy of charge +1, in eV, with atoms exchanged with their elements and the Fermi level at the valence edge that each member names", "methods_and_checks": ["Plane-wave PAW DFT, with waves that fade out about a cutoff of 510 eV and end at 561, the one k-point (¼, ¼, ¼) and 0.01 eV of Gaussian smearing. The meta-GGA r²SCAN and the screened hybrid HSE06 each relaxed all the atoms, at a fixed lattice. Each cell is a periodic stack of 200 to 350 atoms or so, and a charge's images are corrected for in a model of layered dielectrics. Each charge has the lowest form that a search found near that site with the charge kept at the defect. Where a level lies outside the stack's gap, one of its charges is only metastable, and may lie several eV over a form that gives its carrier to the bands. A layer's band edges are calculated apart, in the same functional on a k-mesh, and lined up by the potential at its inner atoms. They are the bulk material's, and lack a thin layer's confinement, though a monolayer's are those of the lone sheet. A crystal's have r²SCAN's shift from spin–orbit coupling, which nothing else has, and a glass's lie in the tails of its bands. Against 10 measured levels of dangling bonds at Si and SiC under SiO₂, HSE06 was 0.58 eV off on average (28% of the gap). That failed our check, as it did no better between like cases than predicting no change. On Si its +1/0 levels were on average 0.31 eV too low (28%), and its 0/−1 levels 0.13 eV too high (12%). On SiC those of a C adatom over a second-layer C, which may not be the measured centre, were 2.01 eV too high (62%). Against 46 measured levels of main-group defects in bulk crystals, placed in the middle of such stacks' channels, HSE06 gave a value for 43, and was 0.13 eV off on average (7% of the gap). That missed our marks, but beat predicting no change between like cases. Against 24 measured levels of transition metals placed likewise, HSE06 was 0.18 eV off on average (13% of the gap). That passed our check. Against 7 measured valence offsets of heterojunctions, HSE06 was 0.12 eV off on average (23% of their size). That missed our marks, but beat predicting no change between like cases. HSE06's isotropic hyperfine couplings were a median of 22% from 9 measured ones. That missed our marks, but beat predicting no change between like cases."], "members": [{"member": "silicon's: interstitial H, 1.3 Å into the Si from interface 1, the (001) interface of Si₀.₇₅Ge₀.₂₅ under Si (started beside Si125), from the valence edge of Si₀.₇₅Ge₀.₂₅", "HSE06": 1.11, "HISS": 0.95, "r²SCAN": 1.3}, {"member": "the alloy's: interstitial H, 1.3 Å into the Si from interface 1, the (001) interface of Si₀.₇₅Ge₀.₂₅ under Si (started beside Si125), from the valence edge of Si₀.₇₅Ge₀.₂₅", "HSE06": 1.01, "HISS": 0.85, "r²SCAN": 1.2}], "agreement": {"margin": 0.05, "all methods": {"on_each_member's_sign": {"agree": 2, "disagree": 0}, "on_each_pair's_order": {"agree": 1, "disagree": 0}}, "HISS against HSE06": {"on_each_member's_sign": {"agree": 2, "disagree": 0}, "on_each_pair's_order": {"agree": 1, "disagree": 0}, "mean_difference": -0.16, "mean_absolute_difference_as_percent_of_the_mean_size": 15.1, "mean_absolute_difference_in_changes_between_members_as_percent_of_their_mean_size": 0.0}, "r²SCAN against HSE06": {"on_each_member's_sign": {"agree": 2, "disagree": 0}, "on_each_pair's_order": {"agree": 1, "disagree": 0}, "mean_difference": 0.19, "mean_absolute_difference_as_percent_of_the_mean_size": 17.9, "mean_absolute_difference_in_changes_between_members_as_percent_of_their_mean_size": 0.0}}}, {"quantity": "the formation energy of charge 0, in eV, with atoms exchanged with their elements", "methods_and_checks": ["Plane-wave PAW DFT, with waves that fade out about a cutoff of 510 eV and end at 561, the one k-point (¼, ¼, ¼) and 0.01 eV of Gaussian smearing. The meta-GGA r²SCAN and the screened hybrid HSE06 each relaxed all the atoms, at a fixed lattice. Each cell is a periodic stack of 200 to 350 atoms or so, and a charge's images are corrected for in a model of layered dielectrics. Each charge has the lowest form that a search found near that site with the charge kept at the defect. Where a level lies outside the stack's gap, one of its charges is only metastable, and may lie several eV over a form that gives its carrier to the bands. A layer's band edges are calculated apart, in the same functional on a k-mesh, and lined up by the potential at its inner atoms. They are the bulk material's, and lack a thin layer's confinement, though a monolayer's are those of the lone sheet. A crystal's have r²SCAN's shift from spin–orbit coupling, which nothing else has, and a glass's lie in the tails of its bands. Against 10 measured levels of dangling bonds at Si and SiC under SiO₂, HSE06 was 0.58 eV off on average (28% of the gap). That failed our check, as it did no better between like cases than predicting no change. On Si its +1/0 levels were on average 0.31 eV too low (28%), and its 0/−1 levels 0.13 eV too high (12%). On SiC those of a C adatom over a second-layer C, which may not be the measured centre, were 2.01 eV too high (62%). Against 46 measured levels of main-group defects in bulk crystals, placed in the middle of such stacks' channels, HSE06 gave a value for 43, and was 0.13 eV off on average (7% of the gap). That missed our marks, but beat predicting no change between like cases. Against 24 measured levels of transition metals placed likewise, HSE06 was 0.18 eV off on average (13% of the gap). That passed our check. Against 7 measured valence offsets of heterojunctions, HSE06 was 0.12 eV off on average (23% of their size). That missed our marks, but beat predicting no change between like cases. HSE06's isotropic hyperfine couplings were a median of 22% from 9 measured ones. That missed our marks, but beat predicting no change between like cases."], "members": [{"member": "silicon's: interstitial H, 1.3 Å into the Si from interface 1, the (001) interface of Si₀.₇₅Ge₀.₂₅ under Si (started beside Si125), from the valence edge of Si₀.₇₅Ge₀.₂₅", "HSE06": 1.78, "HISS": 1.85, "r²SCAN": 1.67}, {"member": "the alloy's: interstitial H, 1.3 Å into the Si from interface 1, the (001) interface of Si₀.₇₅Ge₀.₂₅ under Si (started beside Si125), from the valence edge of Si₀.₇₅Ge₀.₂₅", "HSE06": 1.71, "HISS": 1.79, "r²SCAN": 1.61}], "agreement": {"margin": 0.05, "all methods": {"on_each_member's_sign": {"agree": 2, "disagree": 0}, "on_each_pair's_order": {"agree": 1, "disagree": 0}}, "HISS against HSE06": {"on_each_member's_sign": {"agree": 2, "disagree": 0}, "on_each_pair's_order": {"agree": 1, "disagree": 0}, "mean_difference": 0.075, "mean_absolute_difference_as_percent_of_the_mean_size": 4.3, "mean_absolute_difference_in_changes_between_members_as_percent_of_their_mean_size": 14.3}, "r²SCAN against HSE06": {"on_each_member's_sign": {"agree": 2, "disagree": 0}, "on_each_pair's_order": {"agree": 1, "disagree": 0}, "mean_difference": -0.105, "mean_absolute_difference_as_percent_of_the_mean_size": 6.0, "mean_absolute_difference_in_changes_between_members_as_percent_of_their_mean_size": 14.3}}}, {"quantity": "the formation energy of charge −1, in eV, with atoms exchanged with their elements and the Fermi level at the valence edge that each member names", "methods_and_checks": ["Plane-wave PAW DFT, with waves that fade out about a cutoff of 510 eV and end at 561, the one k-point (¼, ¼, ¼) and 0.01 eV of Gaussian smearing. The meta-GGA r²SCAN and the screened hybrid HSE06 each relaxed all the atoms, at a fixed lattice. Each cell is a periodic stack of 200 to 350 atoms or so, and a charge's images are corrected for in a model of layered dielectrics. Each charge has the lowest form that a search found near that site with the charge kept at the defect. Where a level lies outside the stack's gap, one of its charges is only metastable, and may lie several eV over a form that gives its carrier to the bands. A layer's band edges are calculated apart, in the same functional on a k-mesh, and lined up by the potential at its inner atoms. They are the bulk material's, and lack a thin layer's confinement, though a monolayer's are those of the lone sheet. A crystal's have r²SCAN's shift from spin–orbit coupling, which nothing else has, and a glass's lie in the tails of its bands. Against 10 measured levels of dangling bonds at Si and SiC under SiO₂, HSE06 was 0.58 eV off on average (28% of the gap). That failed our check, as it did no better between like cases than predicting no change. On Si its +1/0 levels were on average 0.31 eV too low (28%), and its 0/−1 levels 0.13 eV too high (12%). On SiC those of a C adatom over a second-layer C, which may not be the measured centre, were 2.01 eV too high (62%). Against 46 measured levels of main-group defects in bulk crystals, placed in the middle of such stacks' channels, HSE06 gave a value for 43, and was 0.13 eV off on average (7% of the gap). That missed our marks, but beat predicting no change between like cases. Against 24 measured levels of transition metals placed likewise, HSE06 was 0.18 eV off on average (13% of the gap). That passed our check. Against 7 measured valence offsets of heterojunctions, HSE06 was 0.12 eV off on average (23% of their size). That missed our marks, but beat predicting no change between like cases. HSE06's isotropic hyperfine couplings were a median of 22% from 9 measured ones. That missed our marks, but beat predicting no change between like cases."], "members": [{"member": "silicon's: interstitial H, 1.9 Å into the Si from interface 1, the (001) interface of Si₀.₇₅Ge₀.₂₅ under Si (started beside Si125), from the valence edge of Si₀.₇₅Ge₀.₂₅", "HSE06": 2.15, "HISS": 2.5, "r²SCAN": 1.91}, {"member": "the alloy's: interstitial H, 1.9 Å into the Si from interface 1, the (001) interface of Si₀.₇₅Ge₀.₂₅ under Si (started beside Si125), from the valence edge of Si₀.₇₅Ge₀.₂₅", "HSE06": 2.18, "HISS": 2.52, "r²SCAN": 1.95}], "agreement": {"margin": 0.05, "all methods": {"on_each_member's_sign": {"agree": 2, "disagree": 0}, "on_each_pair's_order": {"agree": 0, "disagree": 0, "too_close_to_tell": 1}}, "HISS against HSE06": {"on_each_member's_sign": {"agree": 2, "disagree": 0}, "on_each_pair's_order": {"agree": 0, "disagree": 0, "too_close_to_tell": 1}, "mean_difference": 0.345, "mean_absolute_difference_as_percent_of_the_mean_size": 15.9, "mean_absolute_difference_in_changes_between_members_as_percent_of_their_mean_size": null}, "r²SCAN against HSE06": {"on_each_member's_sign": {"agree": 2, "disagree": 0}, "on_each_pair's_order": {"agree": 0, "disagree": 0, "too_close_to_tell": 1}, "mean_difference": -0.235, "mean_absolute_difference_as_percent_of_the_mean_size": 10.9, "mean_absolute_difference_in_changes_between_members_as_percent_of_their_mean_size": null}}}, {"quantity": "the level +1/0, in eV over the valence edge that each member names", "methods_and_checks": ["Plane-wave PAW DFT, with waves that fade out about a cutoff of 510 eV and end at 561, the one k-point (¼, ¼, ¼) and 0.01 eV of Gaussian smearing. The meta-GGA r²SCAN and the screened hybrid HSE06 each relaxed all the atoms, at a fixed lattice. Each cell is a periodic stack of 200 to 350 atoms or so, and a charge's images are corrected for in a model of layered dielectrics. Each charge has the lowest form that a search found near that site with the charge kept at the defect. Where a level lies outside the stack's gap, one of its charges is only metastable, and may lie several eV over a form that gives its carrier to the bands. A layer's band edges are calculated apart, in the same functional on a k-mesh, and lined up by the potential at its inner atoms. They are the bulk material's, and lack a thin layer's confinement, though a monolayer's are those of the lone sheet. A crystal's have r²SCAN's shift from spin–orbit coupling, which nothing else has, and a glass's lie in the tails of its bands. Against 10 measured levels of dangling bonds at Si and SiC under SiO₂, HSE06 was 0.58 eV off on average (28% of the gap). That failed our check, as it did no better between like cases than predicting no change. On Si its +1/0 levels were on average 0.31 eV too low (28%), and its 0/−1 levels 0.13 eV too high (12%). On SiC those of a C adatom over a second-layer C, which may not be the measured centre, were 2.01 eV too high (62%). Against 46 measured levels of main-group defects in bulk crystals, placed in the middle of such stacks' channels, HSE06 gave a value for 43, and was 0.13 eV off on average (7% of the gap). That missed our marks, but beat predicting no change between like cases. Against 24 measured levels of transition metals placed likewise, HSE06 was 0.18 eV off on average (13% of the gap). That passed our check. Against 7 measured valence offsets of heterojunctions, HSE06 was 0.12 eV off on average (23% of their size). That missed our marks, but beat predicting no change between like cases. HSE06's isotropic hyperfine couplings were a median of 22% from 9 measured ones. That missed our marks, but beat predicting no change between like cases."], "members": [{"member": "silicon's: interstitial H, in charge +1, 1.3 Å into the Si from interface 1, the (001) interface of Si₀.₇₅Ge₀.₂₅ under Si; in charge 0, 1.3 Å into the Si from interface 1, the (001) interface of Si₀.₇₅Ge₀.₂₅ under Si (started beside Si125), from the valence edge of Si₀.₇₅Ge₀.₂₅", "note": "In HSE06 these two charges are never the lowest together.", "HSE06": 0.67, "HISS": 0.9, "TASK": 0.48, "r²SCAN": 0.37}, {"member": "the alloy's: interstitial H, in charge +1, 1.3 Å into the Si from interface 1, the (001) interface of Si₀.₇₅Ge₀.₂₅ under Si; in charge 0, 1.3 Å into the Si from interface 1, the (001) interface of Si₀.₇₅Ge₀.₂₅ under Si (started beside Si125), from the valence edge of Si₀.₇₅Ge₀.₂₅", "note": "In HSE06 these two charges are never the lowest together.", "HSE06": 0.7, "HISS": 0.94, "TASK": 0.53, "r²SCAN": 0.41}], "agreement": {"margin": 0.05, "HISS against HSE06": {"on_each_member's_sign": {"agree": 2, "disagree": 0}, "on_each_pair's_order": {"agree": 0, "disagree": 0, "too_close_to_tell": 1}, "mean_difference": 0.235, "mean_absolute_difference_as_percent_of_the_mean_size": 34.3, "mean_absolute_difference_in_changes_between_members_as_percent_of_their_mean_size": null}, "TASK against HSE06": {"on_each_member's_sign": {"agree": 2, "disagree": 0}, "on_each_pair's_order": {"agree": 0, "disagree": 0, "too_close_to_tell": 1}, "mean_difference": -0.18, "mean_absolute_difference_as_percent_of_the_mean_size": 26.3, "mean_absolute_difference_in_changes_between_members_as_percent_of_their_mean_size": null}, "r²SCAN against HSE06": {"on_each_member's_sign": {"agree": 2, "disagree": 0}, "on_each_pair's_order": {"agree": 0, "disagree": 0, "too_close_to_tell": 1}, "mean_difference": -0.295, "mean_absolute_difference_as_percent_of_the_mean_size": 43.1, "mean_absolute_difference_in_changes_between_members_as_percent_of_their_mean_size": null}}}, {"quantity": "the level +1/−1, in eV over the valence edge that each member names", "methods_and_checks": ["Plane-wave PAW DFT, with waves that fade out about a cutoff of 510 eV and end at 561, the one k-point (¼, ¼, ¼) and 0.01 eV of Gaussian smearing. The meta-GGA r²SCAN and the screened hybrid HSE06 each relaxed all the atoms, at a fixed lattice. Each cell is a periodic stack of 200 to 350 atoms or so, and a charge's images are corrected for in a model of layered dielectrics. Each charge has the lowest form that a search found near that site with the charge kept at the defect. Where a level lies outside the stack's gap, one of its charges is only metastable, and may lie several eV over a form that gives its carrier to the bands. A layer's band edges are calculated apart, in the same functional on a k-mesh, and lined up by the potential at its inner atoms. They are the bulk material's, and lack a thin layer's confinement, though a monolayer's are those of the lone sheet. A crystal's have r²SCAN's shift from spin–orbit coupling, which nothing else has, and a glass's lie in the tails of its bands. Against 10 measured levels of dangling bonds at Si and SiC under SiO₂, HSE06 was 0.58 eV off on average (28% of the gap). That failed our check, as it did no better between like cases than predicting no change. On Si its +1/0 levels were on average 0.31 eV too low (28%), and its 0/−1 levels 0.13 eV too high (12%). On SiC those of a C adatom over a second-layer C, which may not be the measured centre, were 2.01 eV too high (62%). Against 46 measured levels of main-group defects in bulk crystals, placed in the middle of such stacks' channels, HSE06 gave a value for 43, and was 0.13 eV off on average (7% of the gap). That missed our marks, but beat predicting no change between like cases. Against 24 measured levels of transition metals placed likewise, HSE06 was 0.18 eV off on average (13% of the gap). That passed our check. Against 7 measured valence offsets of heterojunctions, HSE06 was 0.12 eV off on average (23% of their size). That missed our marks, but beat predicting no change between like cases. HSE06's isotropic hyperfine couplings were a median of 22% from 9 measured ones. That missed our marks, but beat predicting no change between like cases."], "members": [{"member": "silicon's: interstitial H, in charge +1, 1.3 Å into the Si from interface 1, the (001) interface of Si₀.₇₅Ge₀.₂₅ under Si; in charge −1, 1.9 Å into the Si from interface 1, the (001) interface of Si₀.₇₅Ge₀.₂₅ under Si (started beside Si125), from the valence edge of Si₀.₇₅Ge₀.₂₅", "HSE06": 0.52, "HISS": 0.77, "TASK": 0.4, "r²SCAN": 0.31}, {"member": "the alloy's: interstitial H, in charge +1, 1.3 Å into the Si from interface 1, the (001) interface of Si₀.₇₅Ge₀.₂₅ under Si; in charge −1, 1.9 Å into the Si from interface 1, the (001) interface of Si₀.₇₅Ge₀.₂₅ under Si (started beside Si125), from the valence edge of Si₀.₇₅Ge₀.₂₅", "HSE06": 0.58, "HISS": 0.83, "TASK": 0.47, "r²SCAN": 0.37}], "agreement": {"margin": 0.05, "HISS against HSE06": {"on_each_member's_sign": {"agree": 2, "disagree": 0}, "on_each_pair's_order": {"agree": 1, "disagree": 0}, "mean_difference": 0.25, "mean_absolute_difference_as_percent_of_the_mean_size": 45.5, "mean_absolute_difference_in_changes_between_members_as_percent_of_their_mean_size": 0.0}, "TASK against HSE06": {"on_each_member's_sign": {"agree": 2, "disagree": 0}, "on_each_pair's_order": {"agree": 1, "disagree": 0}, "mean_difference": -0.115, "mean_absolute_difference_as_percent_of_the_mean_size": 20.9, "mean_absolute_difference_in_changes_between_members_as_percent_of_their_mean_size": 16.7}, "r²SCAN against HSE06": {"on_each_member's_sign": {"agree": 2, "disagree": 0}, "on_each_pair's_order": {"agree": 1, "disagree": 0}, "mean_difference": -0.21, "mean_absolute_difference_as_percent_of_the_mean_size": 38.2, "mean_absolute_difference_in_changes_between_members_as_percent_of_their_mean_size": 0.0}}}, {"quantity": "the level 0/−1, in eV over the valence edge that each member names", "methods_and_checks": ["Plane-wave PAW DFT, with waves that fade out about a cutoff of 510 eV and end at 561, the one k-point (¼, ¼, ¼) and 0.01 eV of Gaussian smearing. The meta-GGA r²SCAN and the screened hybrid HSE06 each relaxed all the atoms, at a fixed lattice. Each cell is a periodic stack of 200 to 350 atoms or so, and a charge's images are corrected for in a model of layered dielectrics. Each charge has the lowest form that a search found near that site with the charge kept at the defect. Where a level lies outside the stack's gap, one of its charges is only metastable, and may lie several eV over a form that gives its carrier to the bands. A layer's band edges are calculated apart, in the same functional on a k-mesh, and lined up by the potential at its inner atoms. They are the bulk material's, and lack a thin layer's confinement, though a monolayer's are those of the lone sheet. A crystal's have r²SCAN's shift from spin–orbit coupling, which nothing else has, and a glass's lie in the tails of its bands. Against 10 measured levels of dangling bonds at Si and SiC under SiO₂, HSE06 was 0.58 eV off on average (28% of the gap). That failed our check, as it did no better between like cases than predicting no change. On Si its +1/0 levels were on average 0.31 eV too low (28%), and its 0/−1 levels 0.13 eV too high (12%). On SiC those of a C adatom over a second-layer C, which may not be the measured centre, were 2.01 eV too high (62%). Against 46 measured levels of main-group defects in bulk crystals, placed in the middle of such stacks' channels, HSE06 gave a value for 43, and was 0.13 eV off on average (7% of the gap). That missed our marks, but beat predicting no change between like cases. Against 24 measured levels of transition metals placed likewise, HSE06 was 0.18 eV off on average (13% of the gap). That passed our check. Against 7 measured valence offsets of heterojunctions, HSE06 was 0.12 eV off on average (23% of their size). That missed our marks, but beat predicting no change between like cases. HSE06's isotropic hyperfine couplings were a median of 22% from 9 measured ones. That missed our marks, but beat predicting no change between like cases."], "members": [{"member": "silicon's: interstitial H, in charge 0, 1.3 Å into the Si from interface 1, the (001) interface of Si₀.₇₅Ge₀.₂₅ under Si; in charge −1, 1.9 Å into the Si from interface 1, the (001) interface of Si₀.₇₅Ge₀.₂₅ under Si (started beside Si125), from the valence edge of Si₀.₇₅Ge₀.₂₅", "note": "In HSE06 these two charges are never the lowest together.", "HSE06": 0.37, "HISS": 0.64, "TASK": 0.33, "r²SCAN": 0.24}, {"member": "the alloy's: interstitial H, in charge 0, 1.3 Å into the Si from interface 1, the (001) interface of Si₀.₇₅Ge₀.₂₅ under Si; in charge −1, 1.9 Å into the Si from interface 1, the (001) interface of Si₀.₇₅Ge₀.₂₅ under Si (started beside Si125), from the valence edge of Si₀.₇₅Ge₀.₂₅", "note": "In HSE06 these two charges are never the lowest together.", "HSE06": 0.46, "HISS": 0.73, "TASK": 0.42, "r²SCAN": 0.33}], "agreement": {"margin": 0.05, "HISS against HSE06": {"on_each_member's_sign": {"agree": 2, "disagree": 0}, "on_each_pair's_order": {"agree": 1, "disagree": 0}, "mean_difference": 0.27, "mean_absolute_difference_as_percent_of_the_mean_size": 65.1, "mean_absolute_difference_in_changes_between_members_as_percent_of_their_mean_size": 0.0}, "TASK against HSE06": {"on_each_member's_sign": {"agree": 2, "disagree": 0}, "on_each_pair's_order": {"agree": 1, "disagree": 0}, "mean_difference": -0.04, "mean_absolute_difference_as_percent_of_the_mean_size": 9.6, "mean_absolute_difference_in_changes_between_members_as_percent_of_their_mean_size": 0.0}, "r²SCAN against HSE06": {"on_each_member's_sign": {"agree": 2, "disagree": 0}, "on_each_pair's_order": {"agree": 1, "disagree": 0}, "mean_difference": -0.13, "mean_absolute_difference_as_percent_of_the_mean_size": 31.3, "mean_absolute_difference_in_changes_between_members_as_percent_of_their_mean_size": 0.0}}}]}